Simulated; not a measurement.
{"material": "Zn(0001) on B-ended NbB₂(0001) (aluminium diboride structure)", "family": "metal films on borides", "design": {"metal": "Zn(0001)", "substrate": "NbB2(0001):B"}, "interface": "Zn(0001) on B-ended NbB₂(0001) (aluminium diboride structure)", "metal_structure": "hcp", "model": "A clean film on a clean face, at 0 K. It is strained to a common cell with at least six of its atoms to a layer, and never to a smaller one or a multiple of that, even where the two lattices match, so it usually meets the face at many different sites. The work of adhesion is the work to part them, or twice the metal's surface energy if that is less. The contact angle follows from it by the Young–Dupré equation.", "method": "r²SCAN+rVV10 with PAW at 450 eV, in the DFT code. The learned potential PET-MAD searched for the face's reconstruction and the film's placing, and DFT relaxed the lowest that it found, with the ceramic's lower half held and the film's outer layers rigid. There is no dipole correction. Each material's crystal and surface energy, and an insulator's band edges, were calculated once beforehand, and aren't among this design's timed runs.", "check_against_measurements": {"summary": "The work of adhesion was compared with published wetting, mostly read at second hand (Samsonov 1973, Passerone 2006 and 2007, and others). Nearly all is of liquid drops, whose works were divided by 0.78, the median ratio of the liquids' measured tensions to the calculated surface energies. On 18 pairs, changes were 1.21 J/m² off, against 1.36 for predicting none. All 18 were calculated to wet fully, though 13 were measured at over 90°, perhaps on oxidised faces. Each value is then twice the metal's surface energy, whatever the substrate. With one disputed pair, Cu on TiB₂, the method is no better than predicting no change. The height is unchecked. Those pairs are all on TiB₂, ZrB₂ and HfB₂, so the other borides are unchecked, as are films of Sb, Bi and compounds.", "properties": {"work of adhesion": {"bar": "missed, with an error in a change of 1.21 J/m² where at most 0.45 was allowed, and 55% of signs right where 80% were needed", "least_change_taken_as_resolved": "1.3 J/m²"}}}, "work_of_adhesion_J_per_m2": 1.15, "work_to_part_J_per_m2": 1.71, "work_to_part_before_sides_relax_J_per_m2": 2.27, "work_to_part_by_PET_MAD_J_per_m2": 1.19, "given_back_as_sides_relax_J_per_m2": {"film": 0.53, "ceramic": 0.03}, "contact_angle_degrees": 0, "metal_surface_energy_J_per_m2": 0.58, "ceramic_surface_energy_mean_of_both_faces_J_per_m2": 3.32, "first_layer_above_highest_ceramic_atom_angstrom": 2.27, "first_layer_to_nearest_ceramic_atom": {"Zn–B": {"least_angstrom": 2.22, "mean_angstrom": 2.48, "film_atoms": 13, "film_atoms_near_the_least": 11, "near_means_within_angstrom": 0.35}, "Zn–Nb": {"least_angstrom": 3.87, "mean_angstrom": 4.2, "film_atoms": 13, "film_atoms_near_the_least": 11, "near_means_within_angstrom": 0.35}}, "in_the_top_angstrom_of_a_cell_of_the_bare_face": "2 B", "area_angstrom2": 74.9, "film_principal_strains": [-0.0147, -0.0147], "angle_as_laid_between_film_shortest_in_plane_bond_and_face_shortest_repeat_degrees": 13.9, "k_mesh": [3, 3, 1], "structure_relaxed_by_PET_MAD": {"cell_angstrom": [[9.299, 0.0, 0.0], [4.65, 8.053, 0.0], [0.0, 0.0, 29.273]], "elements": ["B", "B", "B", "B", "B", "B", "B", "B", "B", "B", "B", "B", "B", "B", "B", "B", "B", "B", "Nb", "Nb", "Nb", "Nb", "Nb", "Nb", "Nb", "Nb", "Nb", "B", "B", "B", "B", "B", "B", "B", "B", "B", "B", "B", "B", "B", "B", "B", "B", "B", "B", "Nb", "Nb", "Nb", "Nb", "Nb", "Nb", "Nb", "Nb", "Nb", "B", "B", "B", "B", "B", "B", "B", "B", "B", "B", "B", "B", "B", "B", "B", "B", "B", "B", "Nb", "Nb", "Nb", "Nb", "Nb", "Nb", "Nb", "Nb", "Nb", "Zn", "Zn", "Zn", "Zn", "Zn", "Zn", "Zn", "Zn", "Zn", "Zn", "Zn", "Zn", "Zn", "Zn", "Zn", "Zn", "Zn", "Zn", "Zn", "Zn", "Zn", "Zn", "Zn", "Zn", "Zn", "Zn", "Zn", "Zn", "Zn", "Zn", "Zn", "Zn", "Zn", "Zn", "Zn", "Zn", "Zn", "Zn", "Zn", "Zn", "Zn", "Zn", "Zn", "Zn", "Zn", "Zn", "Zn", "Zn", "Zn", "Zn", "Zn", "Zn"], "positions_angstrom": [[4.656, 6.261, 13.694], [1.533, 0.89, 13.657], [3.105, 3.586, 13.68], [7.754, 6.249, 13.745], [4.634, 0.893, 13.704], [6.189, 3.576, 13.692], [10.856, 6.27, 13.68], [7.741, 0.914, 13.669], [9.316, 3.57, 13.664], [6.192, 7.156, 13.676], [3.085, 1.785, 13.689], [4.652, 4.476, 13.633], [9.303, 7.153, 13.646], [6.18, 1.796, 13.66], [7.759, 4.458, 13.681], [12.394, 7.176, 13.706], [9.297, 1.79, 13.715], [10.865, 4.476, 13.678], [9.299, 0.001, 12.002], [10.848, 2.682, 11.996], [12.402, 5.368, 11.997], [3.091, 0.007, 12.007], [4.647, 2.692, 11.99], [6.197, 5.372, 12.001], [6.201, 0.006, 12.02], [7.748, 2.686, 11.998], [9.299, 5.366, 12.025], [4.649, 6.266, 10.336], [1.547, 0.895, 10.331], [3.097, 3.581, 10.333], [7.751, 6.265, 10.341], [4.649, 0.893, 10.337], [6.2, 3.58, 10.336], [10.844, 6.266, 10.338], [7.747, 0.894, 10.334], [9.298, 3.581, 10.334], [6.198, 7.158, 10.335], [3.098, 1.788, 10.334], [4.65, 4.475, 10.331], [9.299, 7.158, 10.338], [6.198, 1.788, 10.334], [7.75, 4.477, 10.336], [12.394, 7.16, 10.338], [9.297, 1.789, 10.338], [10.846, 4.476, 10.336], [0.0, 0.0, 8.665], [1.55, 2.684, 8.665], [3.1, 5.369, 8.665], [3.1, 0.0, 8.665], [4.65, 2.684, 8.665], [6.199, 5.369, 8.665], [6.199, 0.0, 8.665], [7.749, 2.684, 8.665], [9.299, 5.369, 8.665], [4.649, 6.264, 6.991], [1.549, 0.895, 6.991], [3.099, 3.579, 6.991], [7.749, 6.264, 6.991], [4.649, 0.895, 6.991], [6.199, 3.579, 6.991], [10.848, 6.264, 6.991], [7.749, 0.895, 6.991], [9.299, 3.579, 6.991], [6.2, 7.159, 6.991], [3.1, 1.79, 6.991], [4.65, 4.474, 6.991], [9.3, 7.159, 6.991], [6.2, 1.79, 6.991], [7.75, 4.474, 6.991], [12.4, 7.159, 6.991], [9.3, 1.79, 6.991], [10.85, 4.474, 6.991], [0.0, 0.0, 5.5], [1.55, 2.685, 5.5], [3.1, 5.369, 5.5], [3.1, 0.0, 5.5], [4.65, 2.685, 5.5], [6.2, 5.369, 5.5], [6.2, 0.0, 5.5], [7.749, 2.685, 5.5], [9.299, 5.369, 5.5], [1.483, 1.224, 15.948], [3.955, 1.766, 15.834], [4.684, 4.403, 15.85], [5.432, 6.851, 15.81], [6.472, 2.483, 15.765], [7.361, 5.011, 15.86], [8.497, 7.282, 15.682], [9.027, 3.13, 15.885], [9.738, 5.453, 16.981], [10.469, 8.232, 16.979], [11.467, 3.769, 15.782], [11.828, 6.385, 15.739], [8.202, 0.645, 15.933], [6.486, 7.912, 18.308], [4.259, 0.478, 19.086], [5.027, 2.827, 18.096], [5.764, 5.408, 18.086], [6.878, 1.106, 19.118], [7.411, 3.571, 18.971], [8.12, 6.036, 19.05], [9.299, 1.699, 18.34], [10.03, 4.085, 19.123], [10.794, 6.62, 19.097], [2.572, 2.361, 18.942], [3.152, 4.834, 18.092], [13.353, 7.181, 19.025], [1.457, 1.256, 21.403], [3.961, 1.876, 21.403], [4.676, 4.354, 21.403], [5.392, 6.831, 21.403], [6.465, 2.495, 21.403], [7.18, 4.973, 21.403], [7.895, 7.451, 21.403], [8.968, 3.114, 21.403], [9.684, 5.592, 21.403], [10.399, 8.07, 21.403], [11.472, 3.734, 21.403], [12.187, 6.212, 21.403], [8.253, 0.636, 21.403], [6.465, 7.864, 23.774], [4.319, 0.43, 23.774], [5.034, 2.908, 23.774], [5.749, 5.386, 23.774], [6.822, 1.05, 23.774], [7.538, 3.528, 23.774], [8.253, 6.005, 23.774], [9.326, 1.669, 23.774], [10.041, 4.147, 23.774], [10.756, 6.625, 23.774], [2.53, 2.288, 23.774], [3.246, 4.766, 23.774], [13.26, 7.244, 23.774]]}, "structure_relaxed_by_DFT": {"cell_angstrom": [[9.299, 0.0, 0.0], [4.65, 8.053, 0.0], [0.0, 0.0, 29.273]], "elements": ["B", "B", "B", "B", "B", "B", "B", "B", "B", "B", "B", "B", "B", "B", "B", "B", "B", "B", "Nb", "Nb", "Nb", "Nb", "Nb", "Nb", "Nb", "Nb", "Nb", "B", "B", "B", "B", "B", "B", "B", "B", "B", "B", "B", "B", "B", "B", "B", "B", "B", "B", "Nb", "Nb", "Nb", "Nb", "Nb", "Nb", "Nb", "Nb", "Nb", "B", "B", "B", "B", "B", "B", "B", "B", "B", "B", "B", "B", "B", "B", "B", "B", "B", "B", "Nb", "Nb", "Nb", "Nb", "Nb", "Nb", "Nb", "Nb", "Nb", "Zn", "Zn", "Zn", "Zn", "Zn", "Zn", "Zn", "Zn", "Zn", "Zn", "Zn", "Zn", "Zn", "Zn", "Zn", "Zn", "Zn", "Zn", "Zn", "Zn", "Zn", "Zn", "Zn", "Zn", "Zn", "Zn", "Zn", "Zn", "Zn", "Zn", "Zn", "Zn", "Zn", "Zn", "Zn", "Zn", "Zn", "Zn", "Zn", "Zn", "Zn", "Zn", "Zn", "Zn", "Zn", "Zn", "Zn", "Zn", "Zn", "Zn", "Zn", "Zn"], "positions_angstrom": [[4.661, 6.267, 13.657], [1.54, 0.903, 13.602], [3.096, 3.585, 13.645], [7.744, 6.255, 13.711], [4.633, 0.906, 13.672], [6.192, 3.576, 13.675], [10.862, 6.266, 13.661], [7.755, 0.905, 13.626], [9.299, 3.565, 13.629], [6.182, 7.16, 13.638], [3.095, 1.79, 13.652], [4.65, 4.474, 13.592], [9.291, 7.161, 13.648], [6.192, 1.805, 13.627], [7.745, 4.468, 13.631], [12.402, 7.17, 13.675], [9.299, 1.794, 13.693], [10.864, 4.465, 13.655], [9.304, 0.002, 11.961], [10.844, 2.684, 11.957], [12.396, 5.364, 11.967], [3.099, 0.009, 11.981], [4.649, 2.691, 11.954], [6.193, 5.371, 11.962], [6.2, 0.001, 12.01], [7.746, 2.686, 11.966], [9.295, 5.372, 12.016], [4.65, 6.266, 10.332], [1.548, 0.894, 10.326], [3.097, 3.582, 10.332], [7.754, 6.264, 10.343], [4.649, 0.892, 10.337], [6.2, 3.58, 10.334], [10.845, 6.267, 10.338], [7.744, 0.894, 10.331], [9.299, 3.583, 10.332], [6.198, 7.158, 10.332], [3.099, 1.787, 10.334], [4.651, 4.476, 10.326], [9.3, 7.158, 10.335], [6.198, 1.789, 10.332], [7.753, 4.478, 10.334], [12.393, 7.161, 10.338], [9.297, 1.791, 10.337], [10.848, 4.478, 10.336], [0.0, 0.0, 8.665], [1.55, 2.684, 8.665], [3.1, 5.369, 8.665], [3.1, 0.0, 8.665], [4.65, 2.684, 8.665], [6.199, 5.369, 8.665], [6.199, 0.0, 8.665], [7.749, 2.684, 8.665], [9.299, 5.369, 8.665], [4.649, 6.264, 6.991], [1.549, 0.895, 6.991], [3.099, 3.579, 6.991], [7.749, 6.264, 6.991], [4.649, 0.895, 6.991], [6.199, 3.579, 6.991], [10.848, 6.264, 6.991], [7.749, 0.895, 6.991], [9.299, 3.579, 6.991], [6.2, 7.159, 6.991], [3.1, 1.79, 6.991], [4.65, 4.474, 6.991], [9.3, 7.159, 6.991], [6.2, 1.79, 6.991], [7.75, 4.474, 6.991], [12.4, 7.159, 6.991], [9.3, 1.79, 6.991], [10.85, 4.474, 6.991], [0.0, 0.0, 5.5], [1.55, 2.685, 5.5], [3.1, 5.369, 5.5], [3.1, 0.0, 5.5], [4.65, 2.685, 5.5], [6.2, 5.369, 5.5], [6.2, 0.0, 5.5], [7.749, 2.685, 5.5], [9.299, 5.369, 5.5], [1.495, 1.175, 15.894], [3.962, 1.727, 15.831], [4.7, 4.365, 15.805], [5.482, 6.816, 15.8], [6.458, 2.413, 15.778], [7.358, 4.898, 15.835], [8.326, 7.27, 15.726], [9.053, 3.07, 15.878], [9.723, 5.435, 16.891], [10.492, 8.142, 16.889], [11.479, 3.749, 15.774], [11.896, 6.347, 15.722], [8.217, 0.63, 15.889], [6.507, 7.9, 18.29], [4.288, 0.461, 18.954], [5.046, 2.813, 18.028], [5.78, 5.397, 18.023], [6.914, 1.082, 18.989], [7.47, 3.548, 18.77], [8.148, 6.026, 18.939], [9.341, 1.658, 18.362], [10.043, 4.061, 19.013], [10.804, 6.592, 18.991], [2.58, 2.34, 18.717], [3.154, 4.842, 17.979], [13.341, 7.181, 18.852], [1.471, 1.248, 21.31], [3.974, 1.868, 21.31], [4.69, 4.346, 21.31], [5.405, 6.824, 21.31], [6.478, 2.487, 21.31], [7.193, 4.965, 21.31], [7.908, 7.443, 21.31], [8.981, 3.107, 21.31], [9.697, 5.584, 21.31], [10.412, 8.062, 21.31], [11.485, 3.726, 21.31], [12.2, 6.204, 21.31], [8.266, 0.629, 21.31], [6.478, 7.856, 23.681], [4.332, 0.422, 23.681], [5.047, 2.9, 23.681], [5.762, 5.378, 23.681], [6.836, 1.042, 23.681], [7.551, 3.52, 23.681], [8.266, 5.998, 23.681], [9.339, 1.661, 23.681], [10.054, 4.139, 23.681], [10.77, 6.617, 23.681], [2.544, 2.281, 23.681], [3.259, 4.759, 23.681], [13.273, 7.236, 23.681]]}, "work_of_adhesion_is_capped": "The calculated work to part is larger than the metal's own work of cohesion, so the work of adhesion is the latter. The work to part is the interface's, and a margin of under about 0.1 J/m² doesn't settle which would break first.", "run_times": ["search of a film's placings with PET-MAD (133 atoms): 156 s on 16 vCPUs (AMD EPYC).", "r²SCAN+rVV10 relaxation of a slab, 5 runs (52 to 133 atoms): 23 to 394 s each on 16 vCPUs (AMD EPYC)."]}